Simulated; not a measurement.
{"formula": "MgRuPtSn", "space_group": "Pmmm", "property": "optical response and colour of a metal", "method": {"name": "r²SCAN", "program": "dft", "known_error": "In our tests on 21 metals, its reflectance near 633 nm missed the measured one by 4 percentage points in the median, but by 19 to 28 in copper, TiN and AuAl₂, and in an earlier test by 38 in VN."}, "notes": ["The spectrum is that of independent particles, without local fields or spin–orbit coupling. The free electrons' damping isn't calculated, but taken as 0.1 eV. The transitions between bands are smeared by 0.1 eV, and their lifetimes, which would smooth peaks and dips, are left out.", "A reflectance is a flat surface's at normal incidence, and the colour is that of its mirror reflection in daylight. They and ε are means over polarisations. The film is free-standing and has that mean ε, and the sunlight is AM1.5G. The sphere is far smaller than the wavelength, and a value for a range is a mean over photon energy.", "These are the figures of the magnetic order that is given, and can change much with that order. The plasma energy and colour can be far off if the moments are false.", "The lowest plasmon is taken as the first energy at which ε₁ rises through zero with an ε₂ under 2, or under 5 if that zero is sharp. The strongest peak of energy loss can lie far higher. Over 8 eV ε₁ often grazes zero, so the plasmon can be many eV wide, and another zero could have counted. Its energy hasn't been tested against measurement."], "caution": "The crystal's structure or ground state is in some doubt; see the notes after the results.", "structure": {"cell": {"a": 3.394, "b": 4.28, "c": 4.411}, "sites": [["Mg", "1a", 0, 0, 0], ["Ru", "1d", 0.5, 0, 0.5], ["Pt", "1f", 0.5, 0.5, 0], ["Sn", "1g", 0, 0.5, 0.5]], "relaxed_in": "r²SCAN", "starting_structure": "a calculated one from the Alexandria database"}, "values": {"unscreened_plasma_energy_of_free_electrons_eV": 4.22, "least_unscreened_plasma_energy_over_polarisations_eV": 3.81, "polarisation_of_plasmon_and_onset": "along a", "lowest_plasmon_eV": 16.56, "interband_onset_eV": null, "reflectance_percent": {"450 nm": 45, "550 nm": 51, "633 nm": 53, "650 nm": 52}, "permittivity_at_633_nm": {"ε1": 5.4, "ε2": 22}, "interband_ε2": {"0.5 eV": 45, "0.75 eV": 30, "1 eV": 18, "1.25 eV": 17, "1.5 eV": 16, "2 eV": 22, "3 eV": 16, "5 eV": 8.5}, "colour_CIELAB": {"L*": 77, "a*": 1, "b*": 5, "C*": 5}, "sunlight_absorbed_by_an_opaque_piece_percent": 47, "daylight_through_a_10_nm_film_percent": 23, "width_of_hyperbolic_range_eV": 0.0, "absorption_of_a_small_sphere_in_water_um2_per_um3": {"400 to 700 nm": 14, "700 to 1350 nm": 6.4}, "mean_interband_ε2_from_800_to_2500_nm": 24}, "ground_state": {"method": "r²SCAN", "program": "dft", "energy_above_hull_meV_per_atom": 86, "magnetic_order": "ferromagnetic", "kind_of_order_is_decided_in_this_method": false}, "notes_on_the_results": {"notes": ["The free electrons' plasma energy is 4.22 eV (4.8 along a, 3.8 along b and 4.0 along c). The plasmon is given for light polarised along a, where the crystal conducts best. That polarisation's ε₁ first rises through zero at 1.24 eV, but with an ε₂ of 9.5 that is too damped to count as a plasmon. The lowest zero that is sharp, or has little loss, is the plasmon at 16.56 eV.", "Up to 8 eV, the mean ε₂ of the transitions between bands has local peaks of 47 at 0.5 eV and 22 at 2.0 eV. For light polarised along a, the ε₂ of the transitions between bands is already over 1 at 0.3 eV, the lowest energy that is looked at, so no onset is given. A clear window, in which it stays under 1 just above the plasmon, is looked for only where the plasmon lies under 5 eV.", "At 633 nm, by axis, ε is 14 + 28i along a, 3.2 + 19i along b and −0.44 + 20i along c. Depending on the polarisation, it reflects 54% along a, 50% along b and 54% along c, a contrast of 4 points.", "Between 0.5 and 5 eV, a small sphere of it in water absorbs with its most prominent peak at 1.24 eV, where its cross-section for each volume is 7.8 μm² per μm³ and ε is −0.17 + 9.6i for the polarisation that absorbs most. By 5 eV that cross-section has risen further, to 47. The sphere's plasmon needs ε₁ near −3.5 and a small ε₂.", "From 2.27 eV to 4.43 eV, ε₁ is negative for one polarisation and positive for another, and that is the widest of several such stretches. But to count as hyperbolic it has to be larger in size than ε₂ in both, and no such range is 0.05 eV wide. Within that stretch it comes nearest at 2.64 eV, where ε is −3.9 + 18i along a, 4.9 + 12i along b and 3.5 + 12i along c.", "The remaining notes are on the crystal's structure and ground state.", "DFT often gives a metal weak moments that the real one lacks, so this one's may not be real.", "The moments vanish in a run with spin–orbit coupling, so the magnetic order that is given may exist only without it."]}, "run_times": {"this_property": ["r²SCAN single point with independent-particle optics (4 atoms, 3,380 k-points, 1,690-point k-mesh for the optics, 60 bands, k·p interpolation between the k-points, spin-polarised): 72 s on 16 vCPUs (Intel Xeon)."]}}